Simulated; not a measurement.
{"formula": "Ti9InGa2", "space_group": "P4/mmm", "property": "orbital make-up of the electronic states", "method": {"name": "r²SCAN, with Löwdin's projections of the states", "program": "our DFT code", "known_error": "In our tests on 61 crystals, our DFT code and VASP agreed within 0.05 eV on a centre and 1 point on a share nine times in ten, but another choice of orbitals often changes a share by 10 to 60% of itself, and typically moves a centre by 0.1 eV, or by 0.3 for an early metal's d and 0.7 for a metal's p."}, "notes": ["Our DFT code projects the states on free atoms' orbitals, made orthogonal by Löwdin's method, and our own script averages over energy, so counts and shares are approximate.", "A shell's centre is the mean energy of the middle 80% of its filled states, over all its element's atoms, and its marks are the means around their 10% and 90% points. Its count includes its share of the bonds, so a formally empty shell has one too.", "Energies are from the Fermi level, and states are counted down to −17 eV. A shell may have gaps between its marks, so its centre is a mean and needn't be a level. Weight in a distant band can pull a mark far out, and the centre too.", "Densities of states are of both spins, and are converged to about 5%, except beside narrow peaks and in dips. Those at the Fermi level are averaged over about 0.1 eV, so beside a steep edge they take in its tail.", "The rest of the states lies in shells that aren't named, such as most elements' outer s, or in no orbital, as between the atoms. Most metals' empty p shells aren't projected on, so their neighbours' counts and shares take in part of that weight.", "These states are calculated without spin–orbit coupling, which would split In 5p.", "The remaining notes are on the crystal's structure and ground state.", "r²SCAN can give a metal moments that are too large, or that the real one lacks, and can choose the wrong order."], "caution": "The crystal's structure or ground state is in some doubt; see the notes after the results.", "values": {"filled_shells": {"Ti 3d": {"electrons_per_atom": 2.9, "centre_eV": -1.27, "lower_mark_eV": -3.3, "upper_mark_eV": -0.3}, "In 5s": {"electrons_per_atom": 1.2, "centre_eV": -6.54, "lower_mark_eV": -7.8, "upper_mark_eV": -4.0}, "In 5p": {"electrons_per_atom": 2.7, "centre_eV": -2.62, "lower_mark_eV": -4.7, "upper_mark_eV": -1.3}, "Ga 4s": {"electrons_per_atom": 1.2, "centre_eV": -7.04, "lower_mark_eV": -8.1, "upper_mark_eV": -4.6}, "Ga 4p": {"electrons_per_atom": 2.7, "centre_eV": -2.61, "lower_mark_eV": -4.4, "upper_mark_eV": -1.3}}, "states_at_the_fermi_level_per_eV_per_atom": 0.84, "mean_states_per_eV_per_atom_in_ranges_from_the_fermi_level": {"−1.5 to 0 eV": 0.97, "−0.3 to 0 eV": 0.9, "0 to 0.3 eV": 0.95, "0 to 1.5 eV": 0.93}, "shares_at_the_fermi_level_percent": {"Ti 3d": 85, "Ga 4p": 3, "In 5p": 2, "the rest": 9}, "states_at_the_fermi_level_per_eV_per_atom_of_its_element": {"Ti 3d": 0.95, "In 5s": 0.011, "In 5p": 0.17, "Ga 4s": 0.011, "Ga 4p": 0.17}}, "structure": {"cell": {"a": 4.088, "c": 12.083}, "sites": [["Ti", "1a", 0, 0, 0], ["Ti", "2e", 0, 0.5, 0.5], ["Ti", "2g", 0, 0, 0.338], ["Ti", "4i", 0, 0.5, 0.1757], ["In", "1c", 0.5, 0.5, 0], ["Ga", "2h", 0.5, 0.5, 0.3369]], "relaxed_in": "r²SCAN", "starting_structure": "a calculated one from the Alexandria database"}, "ground_state": {"method": "r²SCAN", "program": "our DFT code", "energy_above_hull_meV_per_atom": 19, "magnetic_order": "antiferromagnetic", "kind_of_order_is_decided_in_this_method": false}, "notes_on_the_results": {"notes": ["Within 1.5 eV of the Fermi level the density of states, per eV and atom and averaged over about 0.1 eV, is highest (1.49) at +0.60 eV. It stays above half of that from −0.97 to +0.97 eV. Within 1.5 eV of the Fermi level it is lowest (0.30) at +1.25 eV.", "The remaining notes are on the crystal's structure and ground state.", "The magnetic order is undecided, since the lowest states are too close to rank with confidence."]}, "run_times": {"this_property": ["Our DFT code, r²SCAN single point with density of states (24 atoms, 243 k-points, 768-point k-mesh for the density of states, spin-polarised): 90 s on 16 vCPUs (AMD EPYC)."]}}